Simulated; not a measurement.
{"formula": "Sr4CoTaO8", "space_group": "Cmmm", "property": "relaxed structure and formation energy", "method": {"name": "r²SCAN+U (U = 2.3 eV on Co)", "program": "dft", "known_error": "On oxides and halides with a U in our tests, it missed measured formation enthalpies by 0.03 eV per atom and volumes by 1% on average. Its competing phases and elements may have used any of our builds. Put on one zero, their energies agreed within 0.13 meV per atom in nine of ten, but about one magnetic run in fifty ended in another state."}, "notes": ["A learned potential took the relaxation's first steps, and DFT finished it. No distortion of lower symmetry was looked for, except any that an order of spins or orbitals brings, so the crystal may be unstable against one.", "The values with spin–orbit coupling rest on a further run, with no atom moved. All the others leave it out.", "The hull is built from a list of measured and predicted phases of these elements, in the same method. Most of those were relaxed by a learned potential and then loosely by DFT, which in a few left the potential's cell as it was.", "The energies of the metals with a U, and of O₂, F₂ and Cl₂, each have a shift that is fitted to measured formation enthalpies.", "A label such as Sr1 counts that element's sites, in the structure's order.", "The formation energy is relative to fcc Sr (ferromagnetic in r²SCAN, unlike the real metal; the moments lower that metal by about 8 meV per Sr atom), Co's fitted energy, bcc Ta and O₂'s fitted energy.", "Our list of phases has no other structure of this formula, so none was compared.", "In a compound of low-spin Fe, Co or Ni without moments, the gap in r²SCAN+U can be too wide as well as too narrow."], "structure": {"cell": {"a": 5.462, "b": 12.661, "c": 5.445}, "sites": [["Sr", "4i", 0, 0.3514, 0], ["Sr", "4j", 0, 0.1443, 0.5], ["Co", "2a", 0, 0, 0], ["Ta", "2c", 0.5, 0, 0.5], ["O", "4i", 0, 0.1575, 0], ["O", "4j", 0, 0.3403, 0.5], ["O", "8o", 0.2468, 0, 0.247]], "relaxed_in": "r²SCAN+U (U = 2.3 eV on Co)", "before_relaxation": {"source": "a calculated one, made by putting other elements into a structure from the Materials Project or the Crystallography Open Database and relaxing it with the learned potential PET-OMat", "space_group": "Cmmm", "cell": {"a": 5.533, "b": 12.728, "c": 5.501}, "sites": [["Sr", "4i", 0, 0.3514, 0], ["Sr", "4j", 0, 0.1441, 0.5], ["Co", "2a", 0, 0, 0], ["Ta", "2c", 0.5, 0, 0.5], ["O", "4i", 0, 0.1582, 0], ["O", "4j", 0, 0.3396, 0.5], ["O", "8o", 0.2478, 0, 0.2474]]}}, "values": {"formation_energy_eV_per_atom": -2.949, "energy_above_hull_meV_per_atom": 0, "band_gap_eV": 2.44, "gap_is_direct": true, "least_direct_gap_eV": 2.44, "density_g_per_cm3": 6.34, "volume_Å3_per_atom": 13.45, "magnetic_order": "none", "formation_energy_with_spin_orbit_eV_per_atom": -2.949, "band_gap_with_spin_orbit_eV": 2.44, "least_direct_gap_with_spin_orbit_eV": 2.44, "dimensions_of_bonding": 3, "is_polar": false, "nearest_neighbours_Å": {"Co–O": 1.9, "Ta–O": 1.95, "Sr–O": 2.45}, "neighbours": {"Sr1 and Sr2": "9 O at 2.45 to 2.74 Å", "Co": "6 O (4 at 1.90 and 2 at 1.99 Å) [CoO₆ octahedron]", "Ta": "6 O (4 at 1.95 and 2 at 2.02 Å) [TaO₆ octahedron]", "O1": "1 Co at 1.99 Å and 5 Sr (1 at 2.45 and 4 at 2.73 Å)", "O2": "1 Ta at 2.02 Å and 5 Sr (1 at 2.48, 2 at 2.73 and 2 at 2.74 Å)", "O3": "1 Co at 1.90 Å, 1 Ta at 1.95 Å (Co–O–Ta 180°) and 4 Sr (2 at 2.66 and 2 at 2.69 Å)"}, "shortest_distances_of_other_pairs_Å": {"Sr–Co": 3.28, "Sr–Ta": 3.29, "Sr–Sr": 3.65, "Co–Ta": 3.86}, "lowest_mixture_of_other_formulas": [{"formula": "Sr6Ta2O11", "space_group": "P1", "share_of_atoms": 0.543, "formation_energy_eV_per_atom": -3.305, "structure_is_by_analogy": true}, {"formula": "Sr3Co2O6", "space_group": "R-3c", "share_of_atoms": 0.314, "formation_energy_eV_per_atom": -2.286, "structure_is_from": "the Materials Project"}, {"formula": "Sr2CoTaO6", "space_group": "Fm-3m", "share_of_atoms": 0.143, "formation_energy_eV_per_atom": -2.87, "structure_is_from": "the Materials Project"}], "energy_above_that_mixture_meV_per_atom": -26}, "notes_on_the_results": {"notes": ["Through its 9 O, Sr1 shares faces with 5 Sr, 2 Co and 2 Ta, edges with 4 Sr, and corners with 8 Sr and 1 Co. Through its 9 O, Sr2 shares faces with 5 Sr, 2 Co and 2 Ta, edges with 4 Sr, and corners with 8 Sr and 1 Ta. Through its 6 O, Co shares faces with 8 Sr, and corners with 2 Sr and 4 Ta. Through its 6 O, Ta shares faces with 8 Sr, and corners with 2 Sr and 4 Co.", "The relaxed crystal is itself among the listed phases, one built by analogy with a form of Sr₄CoNbO₈.", "This is the lowest state found from five collinear starts. With the two compared states relaxed and with the full k-points, this state lies 204 meV per Co below parallel spins. Of the final runs with clear moments, the lowest is antiferromagnetic, with moments of up to 3.0 μB, and lies 187 meV per Co above the ground state.", "Occupations of the d shells' natural orbitals, out of 1 for each spin, with U = 2.3 eV on Co: Co, 0.99 × 3, 0.36, 0.29 in both spins.", "A run that starts from free atoms' orbitals, with high parallel spins, ends instead in another insulating state with moments of 3.0 μB. That lies 40 meV per atom above the lowest state that a search of the orbitals finds, with both on a starting guess that a learned potential had relaxed and DFT hadn't.", "The band gap is direct, at the zone-boundary point k = (0, 1, 0). Here k is in the reciprocal axes of the conventional cell."]}, "run_times": {"relaxation_and_ground_state": ["r²SCAN+U single point (14 atoms, 75 k-points, spin-polarised): 13 s on 4 vCPUs (AMD EPYC).", "r²SCAN+U search for the lowest filling of the orbitals, 2 runs (14 atoms, 3×3×3 k-mesh, spin-polarised, light settings): 2.6 to 6.6 min each on 4 vCPUs (AMD EPYC).", "r²SCAN+U single point, 8 runs (14 atoms): from 6 s (36 k-points, light settings) to 38 s (75 k-points, spin-polarised) on 4 vCPUs (AMD EPYC), summing to 2.2 min.", "r²SCAN+U single point, 5 runs (spin-polarised): from 12 s (28 atoms, 48 k-points, light settings) to 27 s (28 atoms, 120 k-points) on 16 vCPUs (AMD EPYC), summing to 81 s.", "r²SCAN+U relaxation (14 atoms, 75 k-points, 5 steps): 16 s on 4 vCPUs (AMD EPYC).", "r²SCAN+U relaxation, 2 runs (spin-polarised, 7 steps): 16 s (14 atoms, 48 k-points) and 25 s (28 atoms, 24 k-points) on 16 vCPUs (AMD EPYC).", "r²SCAN+U single point with band energies (14 atoms, 200 k-points, bands at 62 k-points): 12 s on 16 vCPUs (AMD EPYC).", "r²SCAN+U single point with band energies (14 atoms, 200 k-points, bands at 4 k-points): 14 s on 4 vCPUs (AMD EPYC).", "r²SCAN+U+SOC single point with band energies (14 atoms, 36 k-points, bands at 8 k-points): 8 s on 16 vCPUs (AMD EPYC).", "Together these used 86 vCPU-minutes."]}}